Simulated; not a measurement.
{"formula": "Pd12Au6Sn", "space_group": "R-3", "property": "Mössbauer parameters", "of": {"nucleus": "197Au"}, "method": {"name": "r²SCAN", "program": "dft", "known_error": "Those of linear gold(I) were 11 to 38% too small, and those of square-planar gold(III) up to 1.9 mm/s off, most of all where the measured one is near zero."}, "notes": ["Spin–orbit coupling is left out, which can move the gradients at and beside Au and Sn. In our tests it moved some heavy elements' by next to nothing, and Bi's in Bi₂Se₃ by over half."], "structure": {"cell": {"a": 12.295, "c": 6.931}, "sites": [["Pd", "18f", 0.0176, 0.1391, 0.6683], ["Pd", "18f", 0.072, 0.5617, 0.6663], ["Au", "18f", 0.0339, 0.2791, 0.3341], ["Sn", "3a", 0, 0, 0]], "relaxed_in": "r²SCAN", "starting_structure": "a calculated one from the Alexandria database"}, "values": {"sites": {"Au": {"isomer_shift_mm_per_s": null, "quadrupole_splitting_mm_per_s": -0.13, "Vzz_1e21_V_per_m2": -1.17, "asymmetry": 0.47, "Vzz_axis": "at 61° to its shortest bond (to Pd)"}}}, "ground_state": {"method": "r²SCAN", "program": "dft", "energy_above_hull_meV_per_atom": 3, "magnetic_order": "none"}, "notes_on_the_results": {"notes": ["The parameters are for atoms at rest. Velocities are for the γ ray of 77.3 keV. The splitting has the sign of eQVzz, for the ground level's tabulated quadrupole moment Q of +547 mb (Stone, IAEA, INDC(NDS)-0833, 2021).", "At Au the isomer shift comes out as +0.51 mm/s.", "At Au, a coarser mesh of k-points changes the quadrupole splitting by 0.01 mm/s.", "By Löwdin's projections in the DFT code, Au's d orbitals hold 9.73 electrons, and dxy + dx²−y² − (dxz + dyz)/2 − dz² is 0.00, with z along the axis of Vzz. These counts move charge from anions to cations, so they compare only between sites with like neighbours, and to about 0.03 electron. A positive imbalance makes Vzz more positive, but uneven p orbitals, which aren't counted, often outweigh it.", "The isomer shift is against a source in Pt, from the density at the nucleus by a straight line that is fitted to the measured shifts of 12 sites. It misses those by nearly a fifth of their range, so the shift isn't given as a value."]}, "run_times": {"this_property": ["r²SCAN single point with electric field gradients (19 atoms, 9×9×9 k-mesh): 45 s on 16 vCPUs (Intel Xeon).", "r²SCAN single point with electric field gradients on a coarser k-mesh as a check (19 atoms, 7×7×7 k-mesh): 3.6 min on 4 vCPUs (Intel Xeon).", "r²SCAN single point (19 atoms, 7×7×7 k-mesh): 22 s on 16 vCPUs (AMD EPYC).", "Together these used 32 vCPU-minutes."]}}